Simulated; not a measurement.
{"material": "amorphous Ho₀.₆Al₀.₄O₁.₅ on GaN", "family": "amorphous insulators on GaN and silicon carbide", "design": {"channel": "GaN", "host": "Ho", "guest": "Al", "share": 0.4, "nitrogen": 0}, "what": "one periodic stack of amorphous Ho₀.₆Al₀.₄O₁.₅ and GaN(0001), with two interfaces", "formula": "Al18Ga120Ho26H18N120O75", "method": "Quenched from the melt with the learned potential PET-MAD, and partly relaxed in r²SCAN (our DFT code) with the channel's inner planes held. The barriers use this stack's line-up, HSE06 edges for the channel, and dielectric-dependent PBE0 edges for the vibrating glass. The channel is two mirrored halves, whose backs are capped with hydrogen and face each other across a gap.", "check_against_measurements": {"summary": "Barriers for holes were compared with 18 photoemission values from three groups, mostly of simple oxides on GaN. A change of insulator within one group's values was 0.63 eV off, against 1.03 eV for predicting no change, but among the metal oxides alone it was hardly better than predicting no change. Barriers for electrons failed the same check (1.6 eV off, no better than no change), and oxynitrides, the interface's own dipole and the other properties are unchecked.", "properties": {"barrier for holes": {"bar": "missed, with an error in a change of 0.63 eV, where 0.5 was allowed and predicting no change gives 1.03", "least_change_taken_as_resolved": "0.65 eV"}}, "failed": {"barrier for electrons": "an error in a change of 1.63 eV, against a bar of 0.50 and 1.60 for predicting no change"}}, "known_limit": "Against 12 measured cases on GaN and SiC, ten of this method's conduction edges were within about 0.8 eV, as often high as low. MgO's was about 3 eV too low, and that of an oxide of Al and Ti 1.5 eV too high. So a change in the barrier for electrons between insulators was no better than predicting none. Where our DFT code holds a lanthanide's 4f shell in the core, it uses pslibrary's PAW files with an added f projector. That projector was set by agreement with VASP, so a repeat in VASP isn't wholly independent.", "caveats": ["The learned potential treated Ho as Y. DFT has Ho with its 4f shell in the core, so the edges leave out any 4f levels.", "By our own rule, a cell is partly crystallised if its cations' strongest Bragg peak is over half a perfect crystal's. Glassy ones have 0.15 to 0.4 of it, and some lie between.", "The hybrid's gaps of these glasses can miss those of real films by about 2 eV either way. Silica's is 9.9 eV against a measured 8.9 (Afanas'ev and Stesmans, 2000), and MgO's barriers on GaN are 2.3 eV for holes and 0.1 for electrons, against a measured 1.2 and 2.8 (Supardan and colleagues, 2019)."], "quench_ps": 13.8, "partly_crystallised": false, "strongest_bragg_peak_of_the_cations": 0.218, "barriers_ev": {"electrons": 1.633, "holes": 1.354}, "r2scan_gap_at_one_k_point_ev": 2.384, "largest_force_left_ev_angstrom": 0.09, "structure_from_learned_potential": {"lattice_angstrom": [[9.567, 5.524, 0.0], [-9.567, 5.524, 0.0], [0.0, 0.0, 47.015]], "sites_fractional": [["Ga", 0.0037, 0.5047, 0.5961], ["Ga", 0.1692, 0.8367, 0.5948], ["Ga", 0.0022, 0.9976, 0.5959], ["Ga", 0.1715, 0.3386, 0.5987], ["Ga", 0.3385, 0.6684, 0.598], ["Ga", 0.3367, 0.1685, 0.5949], ["Ga", 0.5037, 0.5046, 0.5989], ["Ga", 0.6715, 0.8356, 0.5993], ["Ga", 0.5026, 0.9982, 0.5949], ["Ga", 0.6674, 0.3345, 0.5959], ["Ga", 0.8337, 0.6669, 0.5931], ["Ga", 0.8325, 0.1624, 0.5974], ["N", 0.172, 0.6701, 0.5829], ["N", 0.3357, 0.0008, 0.582], ["N", 0.1673, 0.1682, 0.5842], ["N", 0.3364, 0.5022, 0.5839], ["N", 0.5044, 0.8322, 0.5836], ["N", 0.5016, 0.338, 0.5828], ["N", 0.6672, 0.6699, 0.583], ["N", 0.8372, 0.9999, 0.5832], ["N", 0.6704, 0.1682, 0.5828], ["N", 0.8351, 0.4986, 0.5825], ["N", 0.0032, 0.8351, 0.5816], ["N", 0.0006, 0.3335, 0.5845], ["Ga", 0.1679, 0.667, 0.5415], ["Ga", 0.3337, 0.0001, 0.5408], ["Ga", 0.1664, 0.1673, 0.5419], ["Ga", 0.334, 0.5004, 0.5423], ["Ga", 0.5007, 0.8324, 0.5419], ["Ga", 0.5005, 0.335, 0.5415], ["Ga", 0.6653, 0.6671, 0.5417], ["Ga", 0.833, 0.9994, 0.5418], ["Ga", 0.6678, 0.1672, 0.5414], ["Ga", 0.8336, 0.4991, 0.541], ["Ga", 0.0006, 0.8341, 0.5405], ["Ga", 0.0002, 0.3329, 0.5423], ["N", 0.0, 0.5, 0.5279], ["N", 0.1667, 0.8333, 0.5279], ["N", 0.0, 0.0, 0.5279], ["N", 0.1667, 0.3333, 0.5279], ["N", 0.3333, 0.6667, 0.5279], ["N", 0.3333, 0.1667, 0.5279], ["N", 0.5, 0.5, 0.5279], ["N", 0.6667, 0.8333, 0.5279], ["N", 0.5, 0.0, 0.5279], ["N", 0.6667, 0.3333, 0.5279], ["N", 0.8333, 0.6667, 0.5279], ["N", 0.8333, 0.1667, 0.5279], ["Ga", 0.0, 0.5, 0.4863], ["Ga", 0.1667, 0.8333, 0.4863], ["Ga", 0.0, 0.0, 0.4863], ["Ga", 0.1667, 0.3333, 0.4863], ["Ga", 0.3333, 0.6667, 0.4863], ["Ga", 0.3333, 0.1667, 0.4863], ["Ga", 0.5, 0.5, 0.4863], ["Ga", 0.6667, 0.8333, 0.4863], ["Ga", 0.5, 0.0, 0.4863], ["Ga", 0.6667, 0.3333, 0.4863], ["Ga", 0.8333, 0.6667, 0.4863], ["Ga", 0.8333, 0.1667, 0.4863], ["N", 0.1667, 0.6667, 0.4727], ["N", 0.3333, 1.0, 0.4727], ["N", 0.1667, 0.1667, 0.4727], ["N", 0.3333, 0.5, 0.4727], ["N", 0.5, 0.8333, 0.4727], ["N", 0.5, 0.3333, 0.4727], ["N", 0.6667, 0.6667, 0.4727], ["N", 0.8333, 1.0, 0.4727], ["N", 0.6667, 0.1667, 0.4727], ["N", 0.8333, 0.5, 0.4727], ["N", 0.0, 0.8333, 0.4727], ["N", 1.0, 0.3333, 0.4727], ["Ga", 0.1667, 0.6667, 0.4311], ["Ga", 0.3333, 1.0, 0.4311], ["Ga", 0.1667, 0.1667, 0.4311], ["Ga", 0.3333, 0.5, 0.4311], ["Ga", 0.5, 0.8333, 0.4311], ["Ga", 0.5, 0.3333, 0.4311], ["Ga", 0.6667, 0.6667, 0.4311], ["Ga", 0.8333, 1.0, 0.4311], ["Ga", 0.6667, 0.1667, 0.4311], ["Ga", 0.8333, 0.5, 0.4311], ["Ga", 0.0, 0.8333, 0.4311], ["Ga", 1.0, 0.3333, 0.4311], ["N", 0.0, 0.5, 0.4174], ["N", 0.1667, 0.8333, 0.4174], ["N", 0.0, 0.0, 0.4174], ["N", 0.1667, 0.3333, 0.4174], ["N", 0.3333, 0.6667, 0.4174], ["N", 0.3333, 0.1667, 0.4174], ["N", 0.5, 0.5, 0.4174], ["N", 0.6667, 0.8333, 0.4174], ["N", 0.5, 0.0, 0.4174], ["N", 0.6667, 0.3333, 0.4174], ["N", 0.8333, 0.6667, 0.4174], ["N", 0.8333, 0.1667, 0.4174], ["Ga", 0.0, 0.5, 0.3758], ["Ga", 0.1667, 0.8333, 0.3758], ["Ga", 0.0, 0.0, 0.3758], ["Ga", 0.1667, 0.3333, 0.3758], ["Ga", 0.3333, 0.6667, 0.3758], ["Ga", 0.3333, 0.1667, 0.3758], ["Ga", 0.5, 0.5, 0.3758], ["Ga", 0.6667, 0.8333, 0.3758], ["Ga", 0.5, 0.0, 0.3758], ["Ga", 0.6667, 0.3333, 0.3758], ["Ga", 0.8333, 0.6667, 0.3758], ["Ga", 0.8333, 0.1667, 0.3758], ["N", 0.1667, 0.6667, 0.3622], ["N", 0.3333, 1.0, 0.3622], ["N", 0.1667, 0.1667, 0.3622], ["N", 0.3333, 0.5, 0.3622], ["N", 0.5, 0.8333, 0.3622], ["N", 0.5, 0.3333, 0.3622], ["N", 0.6667, 0.6667, 0.3622], ["N", 0.8333, 1.0, 0.3622], ["N", 0.6667, 0.1667, 0.3622], ["N", 0.8333, 0.5, 0.3622], ["N", 0.0, 0.8333, 0.3622], ["N", 1.0, 0.3333, 0.3622], ["H", 0.3333, 1.0, 0.3405], ["H", 0.1667, 0.1667, 0.3405], ["H", 0.3333, 0.5, 0.3405], ["H", 0.5, 0.8333, 0.3405], ["H", 0.6667, 0.6667, 0.3405], ["H", 0.6667, 0.1667, 0.3405], ["H", 0.8333, 0.5, 0.3405], ["H", 0.0, 0.8333, 0.3405], ["H", 1.0, 0.3333, 0.3405], ["Ga", 0.9974, 0.5052, 0.9994], ["Ga", 0.17, 0.8356, 0.0031], ["Ga", 0.0056, 0.0082, 0.999], ["Ga", 0.166, 0.3414, 0.9992], ["Ga", 0.3329, 0.6702, 0.0], ["Ga", 0.3366, 0.1734, 0.0014], ["Ga", 0.5016, 0.507, 0.9964], ["Ga", 0.6711, 0.838, 0.0009], ["Ga", 0.5008, 0.0038, 0.0009], ["Ga", 0.6675, 0.3373, 0.0011], ["Ga", 0.8323, 0.6688, 0.0011], ["Ga", 0.8334, 0.171, 0.0001], ["N", 0.167, 0.6678, 0.0147], ["N", 0.3369, 0.0065, 0.0148], ["N", 0.1689, 0.1743, 0.0131], ["N", 0.3361, 0.5035, 0.0127], ["N", 0.5016, 0.8379, 0.0133], ["N", 0.502, 0.3416, 0.0129], ["N", 0.6653, 0.6682, 0.0136], ["N", 0.8388, 0.0065, 0.0134], ["N", 0.6666, 0.1699, 0.014], ["N", 0.8317, 0.5027, 0.0145], ["N", 0.0006, 0.8384, 0.0132], ["N", 0.9988, 0.3373, 0.0132], ["Ga", 0.1667, 0.666, 0.0556], ["Ga", 0.3344, 0.0012, 0.0559], ["Ga", 0.1665, 0.1677, 0.0549], ["Ga", 0.3345, 0.5003, 0.0545], ["Ga", 0.4999, 0.8337, 0.0551], ["Ga", 0.5006, 0.3356, 0.0548], ["Ga", 0.6657, 0.6659, 0.055], ["Ga", 0.8344, 0.0009, 0.055], ["Ga", 0.6669, 0.167, 0.0555], ["Ga", 0.8337, 0.5004, 0.0555], ["Ga", 0.9996, 0.8342, 0.0552], ["Ga", 0.0001, 0.334, 0.0548], ["N", 0.0, 0.5, 0.0689], ["N", 0.1667, 0.8333, 0.0689], ["N", 0.0, 0.0, 0.0689], ["N", 0.1667, 0.3333, 0.0689], ["N", 0.3333, 0.6667, 0.0689], ["N", 0.3333, 0.1667, 0.0689], ["N", 0.5, 0.5, 0.0689], ["N", 0.6667, 0.8333, 0.0689], ["N", 0.5, 0.0, 0.0689], ["N", 0.6667, 0.3333, 0.0689], ["N", 0.8333, 0.6667, 0.0689], ["N", 0.8333, 0.1667, 0.0689], ["Ga", 0.0, 0.5, 0.1105], ["Ga", 0.1667, 0.8333, 0.1105], ["Ga", 0.0, 0.0, 0.1105], ["Ga", 0.1667, 0.3333, 0.1105], ["Ga", 0.3333, 0.6667, 0.1105], ["Ga", 0.3333, 0.1667, 0.1105], ["Ga", 0.5, 0.5, 0.1105], ["Ga", 0.6667, 0.8333, 0.1105], ["Ga", 0.5, 0.0, 0.1105], ["Ga", 0.6667, 0.3333, 0.1105], ["Ga", 0.8333, 0.6667, 0.1105], ["Ga", 0.8333, 0.1667, 0.1105], ["N", 0.1667, 0.6667, 0.1241], ["N", 0.3333, 1.0, 0.1241], ["N", 0.1667, 0.1667, 0.1241], ["N", 0.3333, 0.5, 0.1241], ["N", 0.5, 0.8333, 0.1241], ["N", 0.5, 0.3333, 0.1241], ["N", 0.6667, 0.6667, 0.1241], ["N", 0.8333, 1.0, 0.1241], ["N", 0.6667, 0.1667, 0.1241], ["N", 0.8333, 0.5, 0.1241], ["N", 0.0, 0.8333, 0.1241], ["N", 1.0, 0.3333, 0.1241], ["Ga", 0.1667, 0.6667, 0.1657], ["Ga", 0.3333, 1.0, 0.1657], ["Ga", 0.1667, 0.1667, 0.1657], ["Ga", 0.3333, 0.5, 0.1657], ["Ga", 0.5, 0.8333, 0.1657], ["Ga", 0.5, 0.3333, 0.1657], ["Ga", 0.6667, 0.6667, 0.1657], ["Ga", 0.8333, 1.0, 0.1657], ["Ga", 0.6667, 0.1667, 0.1657], ["Ga", 0.8333, 0.5, 0.1657], ["Ga", 0.0, 0.8333, 0.1657], ["Ga", 1.0, 0.3333, 0.1657], ["N", 0.0, 0.5, 0.1793], ["N", 0.1667, 0.8333, 0.1793], ["N", 0.0, 0.0, 0.1793], ["N", 0.1667, 0.3333, 0.1793], ["N", 0.3333, 0.6667, 0.1793], ["N", 0.3333, 0.1667, 0.1793], ["N", 0.5, 0.5, 0.1793], ["N", 0.6667, 0.8333, 0.1793], ["N", 0.5, 0.0, 0.1793], ["N", 0.6667, 0.3333, 0.1793], ["N", 0.8333, 0.6667, 0.1793], ["N", 0.8333, 0.1667, 0.1793], ["Ga", 0.0, 0.5, 0.221], ["Ga", 0.1667, 0.8333, 0.221], ["Ga", 0.0, 0.0, 0.221], ["Ga", 0.1667, 0.3333, 0.221], ["Ga", 0.3333, 0.6667, 0.221], ["Ga", 0.3333, 0.1667, 0.221], ["Ga", 0.5, 0.5, 0.221], ["Ga", 0.6667, 0.8333, 0.221], ["Ga", 0.5, 0.0, 0.221], ["Ga", 0.6667, 0.3333, 0.221], ["Ga", 0.8333, 0.6667, 0.221], ["Ga", 0.8333, 0.1667, 0.221], ["N", 0.1667, 0.6667, 0.2346], ["N", 0.3333, 1.0, 0.2346], ["N", 0.1667, 0.1667, 0.2346], ["N", 0.3333, 0.5, 0.2346], ["N", 0.5, 0.8333, 0.2346], ["N", 0.5, 0.3333, 0.2346], ["N", 0.6667, 0.6667, 0.2346], ["N", 0.8333, 1.0, 0.2346], ["N", 0.6667, 0.1667, 0.2346], ["N", 0.8333, 0.5, 0.2346], ["N", 0.0, 0.8333, 0.2346], ["N", 1.0, 0.3333, 0.2346], ["H", 0.3333, 1.0, 0.2563], ["H", 0.1667, 0.1667, 0.2563], ["H", 0.3333, 0.5, 0.2563], ["H", 0.5, 0.8333, 0.2563], ["H", 0.6667, 0.6667, 0.2563], ["H", 0.6667, 0.1667, 0.2563], ["H", 0.8333, 0.5, 0.2563], ["H", 0.0, 0.8333, 0.2563], ["H", 1.0, 0.3333, 0.2563], ["Al", 0.9057, 0.2486, 0.8323], ["O", 0.4253, 0.96, 0.7557], ["Ho", 0.9822, 0.5894, 0.7115], ["Ho", 0.5294, 0.1991, 0.7723], ["O", 0.9906, 0.9885, 0.8122], ["O", 0.0085, 0.15, 0.675], ["Al", 0.4993, 0.1618, 0.6457], ["Al", 0.7247, 0.7686, 0.8795], ["Ho", 0.1629, 0.4414, 0.7437], ["O", 0.799, 0.1397, 0.8046], ["O", 0.8474, 0.7299, 0.8598], ["O", 0.0223, 0.0241, 0.9584], ["O", 0.3295, 0.6791, 0.6378], ["O", 0.2287, 0.0409, 0.7644], ["Ho", 0.6086, 0.9723, 0.671], ["O", 0.1617, 0.3507, 0.9594], ["Ho", 0.2364, 0.8227, 0.885], ["O", 0.034, 0.1398, 0.903], ["O", 0.1708, 0.7083, 0.6839], ["O", 0.5182, 0.5187, 0.9558], ["O", 0.1447, 0.8182, 0.635], ["O", 0.8378, 0.1421, 0.6371], ["O", 0.1781, 0.3461, 0.6379], ["O", 0.991, 0.3812, 0.8996], ["O", 0.0328, 0.7028, 0.9066], ["O", 0.9552, 0.6272, 0.7961], ["Ho", 0.9108, 0.1381, 0.7151], ["O", 0.9487, 0.2152, 0.7594], ["Al", 0.6607, 0.1734, 0.9471], ["O", 0.0318, 0.5262, 0.6355], ["O", 0.9949, 0.9648, 0.6375], ["Ho", 0.0109, 0.826, 0.9388], ["O", 0.7601, 0.9244, 0.861], ["Ho", 0.2613, 0.2178, 0.792], ["O", 0.3732, 0.5608, 0.7244], ["Ho", 0.1445, 0.5253, 0.9353], ["Ho", 0.5096, 0.7204, 0.9342], ["O", 0.3457, 0.1552, 0.634], ["Al", 0.2496, 0.8888, 0.7678], ["O", 0.2564, 0.4077, 0.8973], ["Ho", 0.6284, 0.0221, 0.8734], ["O", 0.2981, 0.5763, 0.8453], ["O", 0.0361, 0.229, 0.8509], ["Al", 0.9868, 0.8038, 0.65], ["O", 0.4967, 0.0317, 0.9597], ["Al", 0.8863, 0.3077, 0.7797], ["O", 0.3186, 0.6828, 0.9021], ["O", 0.6132, 0.6018, 0.6967], ["O", 0.7846, 0.4195, 0.6886], ["Al", 0.1504, 0.0766, 0.7347], ["O", 0.3324, 0.6667, 0.9612], ["O", 0.696, 0.8695, 0.6377], ["Al", 0.922, 0.6344, 0.8771], ["Al", 0.8582, 0.5232, 0.7685], ["Al", 0.8169, 0.3344, 0.8909], ["O", 0.2299, 0.853, 0.8053], ["Al", 0.6557, 0.2548, 0.7019], ["O", 0.5633, 0.2783, 0.7292], ["Ho", 0.9934, 0.3378, 0.6593], ["O", 0.7991, 0.1561, 0.9609], ["O", 0.7913, 0.2402, 0.859], ["O", 0.3369, 0.165, 0.9615], ["O", 0.7461, 0.3453, 0.7805], ["O", 0.0579, 0.6657, 0.8526], ["Al", 0.082, 0.3027, 0.8854], ["Ho", 0.3058, 0.9126, 0.7051], ["Ho", 0.7959, 0.7758, 0.719], ["O", 0.7831, 0.9353, 0.6886], ["O", 0.9704, 0.4654, 0.7532], ["Ho", 0.0034, 0.7927, 0.8215], ["O", 0.5461, 0.6444, 0.8877], ["Ho", 0.4617, 0.4128, 0.7283], ["O", 0.1933, 0.8595, 0.9646], ["O", 0.0032, 0.3905, 0.8094], ["O", 0.8337, 0.6639, 0.9617], ["Ho", 0.4605, 0.7675, 0.7461], ["O", 0.9667, 0.9872, 0.7393], ["O", 0.6807, 0.8354, 0.7549], ["O", 0.2572, 0.987, 0.9154], ["O", 0.9219, 0.7374, 0.6841], ["O", 0.8473, 0.67, 0.6315], ["O", 0.7357, 0.1522, 0.7016], ["Ho", 0.8304, 0.0055, 0.9341], ["O", 0.1578, 0.7848, 0.7386], ["Ho", 0.9913, 0.0123, 0.8612], ["O", 0.0505, 0.3973, 0.7029], ["Ho", 0.6882, 0.4999, 0.9363], ["O", 0.6656, 0.3258, 0.9609], ["Al", 0.3599, 0.5771, 0.8788], ["O", 0.681, 0.1966, 0.9101], ["O", 0.1684, 0.9603, 0.8529], ["Ho", 0.2166, 0.1891, 0.665], ["Ho", 0.1711, 0.6074, 0.8148], ["O", 0.6835, 0.8418, 0.9624], ["O", 0.2114, 0.2575, 0.7439], ["O", 0.3914, 0.1459, 0.8126], ["O", 0.206, 0.0486, 0.7017], ["Al", 0.8665, 0.0019, 0.6541], ["Al", 0.3313, 0.0101, 0.9492], ["O", 0.4187, 0.954, 0.8553], ["Ho", 0.8514, 0.9999, 0.7804], ["O", 0.5066, 0.0155, 0.6334], ["Al", 0.1783, 0.684, 0.648], ["O", 0.3673, 0.3654, 0.6863], ["O", 0.6421, 0.3238, 0.6351], ["O", 0.8374, 0.827, 0.9099], ["O", 0.2793, 0.6235, 0.7743], ["O", 0.7871, 0.4772, 0.892], ["O", 0.4585, 0.8323, 0.7004], ["O", 0.9939, 0.5204, 0.9614], ["O", 0.5225, 0.5295, 0.6375], ["O", 0.5059, 0.1258, 0.6815], ["Al", 0.3182, 0.9928, 0.8319], ["O", 0.4529, 0.3511, 0.7742], ["Ho", 0.4191, 0.5752, 0.6736], ["Ho", 0.2114, 0.2232, 0.935], ["Ho", 0.6985, 0.5269, 0.662], ["O", 0.6282, 0.9233, 0.9119], ["O", 0.8258, 0.6113, 0.7414]]}, "structure_after_r2scan": {"lattice_angstrom": [[9.567, 5.524, 0.0], [-9.567, 5.524, 0.0], [0.0, 0.0, 47.015]], "sites_fractional": [["Ga", 0.0006, 0.5, 0.5963], ["Ga", 0.1661, 0.8329, 0.5953], ["Ga", 0.9984, 0.9928, 0.5962], ["Ga", 0.1702, 0.3345, 0.599], ["Ga", 0.3355, 0.665, 0.5986], ["Ga", 0.334, 0.1647, 0.5952], ["Ga", 0.5012, 0.5012, 0.5994], ["Ga", 0.6682, 0.8325, 0.5992], ["Ga", 0.5007, 0.9946, 0.595], ["Ga", 0.6638, 0.3302, 0.5966], ["Ga", 0.8304, 0.6623, 0.5935], ["Ga", 0.8305, 0.1593, 0.5975], ["N", 0.1692, 0.6666, 0.5832], ["N", 0.3331, 0.9969, 0.5823], ["N", 0.1645, 0.1638, 0.5844], ["N", 0.3343, 0.4993, 0.5843], ["N", 0.5011, 0.8283, 0.5836], ["N", 0.4989, 0.3346, 0.583], ["N", 0.6647, 0.6666, 0.5832], ["N", 0.8349, 0.9967, 0.5832], ["N", 0.6683, 0.1652, 0.583], ["N", 0.832, 0.4942, 0.5827], ["N", 0.0002, 0.8309, 0.5819], ["N", 0.9997, 0.3303, 0.5846], ["Ga", 0.1677, 0.6667, 0.5417], ["Ga", 0.3334, 0.9996, 0.5411], ["Ga", 0.1661, 0.1667, 0.5421], ["Ga", 0.3339, 0.5001, 0.5425], ["Ga", 0.5002, 0.8318, 0.542], ["Ga", 0.5002, 0.3347, 0.5418], ["Ga", 0.665, 0.6668, 0.5419], ["Ga", 0.8329, 0.9992, 0.5418], ["Ga", 0.6675, 0.167, 0.5416], ["Ga", 0.8331, 0.4985, 0.5413], ["Ga", 0.0003, 0.8336, 0.5408], ["Ga", 0.0, 0.3324, 0.5425], ["N", 0.0, 0.5, 0.5279], ["N", 0.1667, 0.8333, 0.5279], ["N", 0.0, 0.0, 0.5279], ["N", 0.1667, 0.3333, 0.5279], ["N", 0.3333, 0.6667, 0.5279], ["N", 0.3333, 0.1667, 0.5279], ["N", 0.5, 0.5, 0.5279], ["N", 0.6667, 0.8333, 0.5279], ["N", 0.5, 0.0, 0.5279], ["N", 0.6667, 0.3333, 0.5279], ["N", 0.8333, 0.6667, 0.5279], ["N", 0.8333, 0.1667, 0.5279], ["Ga", 0.0, 0.5, 0.4863], ["Ga", 0.1667, 0.8333, 0.4863], ["Ga", 0.0, 0.0, 0.4863], ["Ga", 0.1667, 0.3333, 0.4863], ["Ga", 0.3333, 0.6667, 0.4863], ["Ga", 0.3333, 0.1667, 0.4863], ["Ga", 0.5, 0.5, 0.4863], ["Ga", 0.6667, 0.8333, 0.4863], ["Ga", 0.5, 0.0, 0.4863], ["Ga", 0.6667, 0.3333, 0.4863], ["Ga", 0.8333, 0.6667, 0.4863], ["Ga", 0.8333, 0.1667, 0.4863], ["N", 0.1667, 0.6667, 0.4727], ["N", 0.3333, 1.0, 0.4727], ["N", 0.1667, 0.1667, 0.4727], ["N", 0.3333, 0.5, 0.4727], ["N", 0.5, 0.8333, 0.4727], ["N", 0.5, 0.3333, 0.4727], ["N", 0.6667, 0.6667, 0.4727], ["N", 0.8333, 1.0, 0.4727], ["N", 0.6667, 0.1667, 0.4727], ["N", 0.8333, 0.5, 0.4727], ["N", 0.0, 0.8333, 0.4727], ["N", 1.0, 0.3333, 0.4727], ["Ga", 0.1667, 0.6667, 0.4311], ["Ga", 0.3333, 1.0, 0.4311], ["Ga", 0.1667, 0.1667, 0.4311], ["Ga", 0.3333, 0.5, 0.4311], ["Ga", 0.5, 0.8333, 0.4311], ["Ga", 0.5, 0.3333, 0.4311], ["Ga", 0.6667, 0.6667, 0.4311], ["Ga", 0.8333, 1.0, 0.4311], ["Ga", 0.6667, 0.1667, 0.4311], ["Ga", 0.8333, 0.5, 0.4311], ["Ga", 0.0, 0.8333, 0.4311], ["Ga", 1.0, 0.3333, 0.4311], ["N", 0.0, 0.5, 0.4174], ["N", 0.1667, 0.8333, 0.4174], ["N", 0.0, 0.0, 0.4174], ["N", 0.1667, 0.3333, 0.4174], ["N", 0.3333, 0.6667, 0.4174], ["N", 0.3333, 0.1667, 0.4174], ["N", 0.5, 0.5, 0.4174], ["N", 0.6667, 0.8333, 0.4174], ["N", 0.5, 0.0, 0.4174], ["N", 0.6667, 0.3333, 0.4174], ["N", 0.8333, 0.6667, 0.4174], ["N", 0.8333, 0.1667, 0.4174], ["Ga", 0.0, 0.5, 0.3758], ["Ga", 0.1667, 0.8333, 0.3758], ["Ga", 0.0, 0.0, 0.3758], ["Ga", 0.1667, 0.3333, 0.3758], ["Ga", 0.3333, 0.6667, 0.3758], ["Ga", 0.3333, 0.1667, 0.3758], ["Ga", 0.5, 0.5, 0.3758], ["Ga", 0.6667, 0.8333, 0.3758], ["Ga", 0.5, 0.0, 0.3758], ["Ga", 0.6667, 0.3333, 0.3758], ["Ga", 0.8333, 0.6667, 0.3758], ["Ga", 0.8333, 0.1667, 0.3758], ["N", 0.1667, 0.6667, 0.3622], ["N", 0.3333, 1.0, 0.3622], ["N", 0.1667, 0.1667, 0.3622], ["N", 0.3333, 0.5, 0.3622], ["N", 0.5, 0.8333, 0.3622], ["N", 0.5, 0.3333, 0.3622], ["N", 0.6667, 0.6667, 0.3622], ["N", 0.8333, 1.0, 0.3622], ["N", 0.6667, 0.1667, 0.3622], ["N", 0.8333, 0.5, 0.3622], ["N", 0.0, 0.8333, 0.3622], ["N", 1.0, 0.3333, 0.3622], ["H", 0.3333, 1.0, 0.3405], ["H", 0.1667, 0.1667, 0.3405], ["H", 0.3333, 0.5, 0.3405], ["H", 0.5, 0.8333, 0.3405], ["H", 0.6667, 0.6667, 0.3405], ["H", 0.6667, 0.1667, 0.3405], ["H", 0.8333, 0.5, 0.3405], ["H", 0.0, 0.8333, 0.3405], ["H", 1.0, 0.3333, 0.3405], ["Ga", 0.9967, 0.5024, 0.9991], ["Ga", 0.1677, 0.8331, 0.0031], ["Ga", 0.0019, 0.0045, 0.9988], ["Ga", 0.1652, 0.3378, 0.999], ["Ga", 0.3307, 0.6665, 0.9994], ["Ga", 0.3342, 0.1706, 0.0007], ["Ga", 0.5021, 0.5052, 0.9964], ["Ga", 0.6672, 0.8346, 0.001], ["Ga", 0.4985, 0.0017, 0.0008], ["Ga", 0.667, 0.3356, 0.0004], ["Ga", 0.8323, 0.667, 0.002], ["Ga", 0.8314, 0.1676, 0.9994], ["N", 0.1658, 0.6655, 0.0144], ["N", 0.3352, 0.0046, 0.0147], ["N", 0.1667, 0.1706, 0.0129], ["N", 0.3354, 0.5007, 0.0126], ["N", 0.4983, 0.8353, 0.0132], ["N", 0.5008, 0.3386, 0.0125], ["N", 0.6646, 0.6664, 0.0139], ["N", 0.8358, 0.0034, 0.0132], ["N", 0.6654, 0.1681, 0.0136], ["N", 0.8311, 0.4997, 0.0145], ["N", 0.9998, 0.8374, 0.0137], ["N", 0.9975, 0.3337, 0.013], ["Ga", 0.1665, 0.6656, 0.0554], ["Ga", 0.3342, 0.0011, 0.0558], ["Ga", 0.1663, 0.1673, 0.0548], ["Ga", 0.3342, 0.4999, 0.0543], ["Ga", 0.4992, 0.8333, 0.055], ["Ga", 0.5004, 0.3351, 0.0545], ["Ga", 0.6654, 0.6657, 0.0551], ["Ga", 0.8342, 0.0008, 0.0549], ["Ga", 0.6668, 0.167, 0.0552], ["Ga", 0.8335, 0.4997, 0.0555], ["Ga", 0.9996, 0.8343, 0.0553], ["Ga", 0.9998, 0.3334, 0.0546], ["N", 0.0, 0.5, 0.0689], ["N", 0.1667, 0.8333, 0.0689], ["N", 0.0, 0.0, 0.0689], ["N", 0.1667, 0.3333, 0.0689], ["N", 0.3333, 0.6667, 0.0689], ["N", 0.3333, 0.1667, 0.0689], ["N", 0.5, 0.5, 0.0689], ["N", 0.6667, 0.8333, 0.0689], ["N", 0.5, 0.0, 0.0689], ["N", 0.6667, 0.3333, 0.0689], ["N", 0.8333, 0.6667, 0.0689], ["N", 0.8333, 0.1667, 0.0689], ["Ga", 0.0, 0.5, 0.1105], ["Ga", 0.1667, 0.8333, 0.1105], ["Ga", 0.0, 0.0, 0.1105], ["Ga", 0.1667, 0.3333, 0.1105], ["Ga", 0.3333, 0.6667, 0.1105], ["Ga", 0.3333, 0.1667, 0.1105], ["Ga", 0.5, 0.5, 0.1105], ["Ga", 0.6667, 0.8333, 0.1105], ["Ga", 0.5, 0.0, 0.1105], ["Ga", 0.6667, 0.3333, 0.1105], ["Ga", 0.8333, 0.6667, 0.1105], ["Ga", 0.8333, 0.1667, 0.1105], ["N", 0.1667, 0.6667, 0.1241], ["N", 0.3333, 1.0, 0.1241], ["N", 0.1667, 0.1667, 0.1241], ["N", 0.3333, 0.5, 0.1241], ["N", 0.5, 0.8333, 0.1241], ["N", 0.5, 0.3333, 0.1241], ["N", 0.6667, 0.6667, 0.1241], ["N", 0.8333, 1.0, 0.1241], ["N", 0.6667, 0.1667, 0.1241], ["N", 0.8333, 0.5, 0.1241], ["N", 0.0, 0.8333, 0.1241], ["N", 1.0, 0.3333, 0.1241], ["Ga", 0.1667, 0.6667, 0.1657], ["Ga", 0.3333, 1.0, 0.1657], ["Ga", 0.1667, 0.1667, 0.1657], ["Ga", 0.3333, 0.5, 0.1657], ["Ga", 0.5, 0.8333, 0.1657], ["Ga", 0.5, 0.3333, 0.1657], ["Ga", 0.6667, 0.6667, 0.1657], ["Ga", 0.8333, 1.0, 0.1657], ["Ga", 0.6667, 0.1667, 0.1657], ["Ga", 0.8333, 0.5, 0.1657], ["Ga", 0.0, 0.8333, 0.1657], ["Ga", 1.0, 0.3333, 0.1657], ["N", 0.0, 0.5, 0.1793], ["N", 0.1667, 0.8333, 0.1793], ["N", 0.0, 0.0, 0.1793], ["N", 0.1667, 0.3333, 0.1793], ["N", 0.3333, 0.6667, 0.1793], ["N", 0.3333, 0.1667, 0.1793], ["N", 0.5, 0.5, 0.1793], ["N", 0.6667, 0.8333, 0.1793], ["N", 0.5, 0.0, 0.1793], ["N", 0.6667, 0.3333, 0.1793], ["N", 0.8333, 0.6667, 0.1793], ["N", 0.8333, 0.1667, 0.1793], ["Ga", 0.0, 0.5, 0.221], ["Ga", 0.1667, 0.8333, 0.221], ["Ga", 0.0, 0.0, 0.221], ["Ga", 0.1667, 0.3333, 0.221], ["Ga", 0.3333, 0.6667, 0.221], ["Ga", 0.3333, 0.1667, 0.221], ["Ga", 0.5, 0.5, 0.221], ["Ga", 0.6667, 0.8333, 0.221], ["Ga", 0.5, 0.0, 0.221], ["Ga", 0.6667, 0.3333, 0.221], ["Ga", 0.8333, 0.6667, 0.221], ["Ga", 0.8333, 0.1667, 0.221], ["N", 0.1667, 0.6667, 0.2346], ["N", 0.3333, 1.0, 0.2346], ["N", 0.1667, 0.1667, 0.2346], ["N", 0.3333, 0.5, 0.2346], ["N", 0.5, 0.8333, 0.2346], ["N", 0.5, 0.3333, 0.2346], ["N", 0.6667, 0.6667, 0.2346], ["N", 0.8333, 1.0, 0.2346], ["N", 0.6667, 0.1667, 0.2346], ["N", 0.8333, 0.5, 0.2346], ["N", 0.0, 0.8333, 0.2346], ["N", 1.0, 0.3333, 0.2346], ["H", 0.3333, 1.0, 0.2563], ["H", 0.1667, 0.1667, 0.2563], ["H", 0.3333, 0.5, 0.2563], ["H", 0.5, 0.8333, 0.2563], ["H", 0.6667, 0.6667, 0.2563], ["H", 0.6667, 0.1667, 0.2563], ["H", 0.8333, 0.5, 0.2563], ["H", 0.0, 0.8333, 0.2563], ["H", 1.0, 0.3333, 0.2563], ["Al", 0.8904, 0.23, 0.8316], ["O", 0.4092, 0.9428, 0.7552], ["Ho", 0.9675, 0.5743, 0.7116], ["Ho", 0.5168, 0.1825, 0.7719], ["O", 0.9654, 0.9621, 0.8116], ["O", 0.0011, 0.1385, 0.6753], ["Al", 0.4918, 0.1514, 0.646], ["Al", 0.7074, 0.7493, 0.8801], ["Ho", 0.1493, 0.4243, 0.7439], ["O", 0.7852, 0.1213, 0.8037], ["O", 0.8383, 0.7216, 0.8605], ["O", 0.0096, 0.0149, 0.958], ["O", 0.3223, 0.671, 0.6385], ["O", 0.2085, 0.0201, 0.7642], ["Ho", 0.5954, 0.9575, 0.672], ["O", 0.1586, 0.3383, 0.9593], ["Ho", 0.2225, 0.8047, 0.885], ["O", 0.0174, 0.1153, 0.9021], ["O", 0.1558, 0.695, 0.6842], ["O", 0.5249, 0.5189, 0.9562], ["O", 0.1356, 0.8086, 0.6354], ["O", 0.8385, 0.1394, 0.637], ["O", 0.1788, 0.3376, 0.6383], ["O", 0.9777, 0.3613, 0.8997], ["O", 0.0186, 0.6966, 0.9064], ["O", 0.9407, 0.6059, 0.7968], ["Ho", 0.8974, 0.1274, 0.7145], ["O", 0.9366, 0.2, 0.7588], ["Al", 0.6564, 0.1697, 0.9467], ["O", 0.0257, 0.5156, 0.6357], ["O", 0.9853, 0.9539, 0.6377], ["Ho", 0.0064, 0.8222, 0.9385], ["O", 0.7494, 0.9117, 0.8636], ["Ho", 0.2496, 0.1976, 0.7911], ["O", 0.3582, 0.5442, 0.7244], ["Ho", 0.1396, 0.5051, 0.9351], ["Ho", 0.5028, 0.7043, 0.9337], ["O", 0.3381, 0.1452, 0.6343], ["Al", 0.2341, 0.8711, 0.7677], ["O", 0.2394, 0.387, 0.8971], ["Ho", 0.6139, 0.0065, 0.8738], ["O", 0.2736, 0.5594, 0.8457], ["O", 0.02, 0.2091, 0.8502], ["Al", 0.9766, 0.7928, 0.6506], ["O", 0.4913, 0.0309, 0.9599], ["Al", 0.8726, 0.291, 0.7791], ["O", 0.3007, 0.6635, 0.9025], ["O", 0.5992, 0.586, 0.6972], ["O", 0.7674, 0.4058, 0.69], ["Al", 0.1347, 0.0602, 0.7344], ["O", 0.3267, 0.6528, 0.9607], ["O", 0.6888, 0.8657, 0.6376], ["Al", 0.91, 0.6219, 0.8771], ["Al", 0.8458, 0.5082, 0.7684], ["Al", 0.8055, 0.319, 0.8903], ["O", 0.2136, 0.8331, 0.8052], ["Al", 0.6397, 0.2391, 0.7025], ["O", 0.5436, 0.2602, 0.7294], ["Ho", 0.9979, 0.3293, 0.6588], ["O", 0.7914, 0.1445, 0.9603], ["O", 0.777, 0.2228, 0.8585], ["O", 0.3254, 0.1561, 0.9609], ["O", 0.7323, 0.3283, 0.7798], ["O", 0.0458, 0.6525, 0.8528], ["Al", 0.0653, 0.2806, 0.8849], ["Ho", 0.2919, 0.8952, 0.7058], ["Ho", 0.7808, 0.7618, 0.719], ["O", 0.772, 0.9252, 0.6886], ["O", 0.9578, 0.4506, 0.7528], ["Ho", 0.9901, 0.7749, 0.8215], ["O", 0.5262, 0.628, 0.8867], ["Ho", 0.4466, 0.3967, 0.7286], ["O", 0.1853, 0.8551, 0.9647], ["O", 0.9891, 0.3724, 0.8088], ["O", 0.8413, 0.6619, 0.9631], ["Ho", 0.4445, 0.7498, 0.7459], ["O", 0.9508, 0.9738, 0.7385], ["O", 0.665, 0.8185, 0.7542], ["O", 0.2467, 0.973, 0.9151], ["O", 0.9066, 0.723, 0.6845], ["O", 0.839, 0.6585, 0.6319], ["O", 0.7154, 0.1326, 0.7036], ["Ho", 0.8117, 0.9874, 0.9333], ["O", 0.144, 0.7662, 0.7386], ["Ho", 0.9759, 0.9945, 0.859], ["O", 0.0363, 0.3785, 0.7032], ["Ho", 0.697, 0.5086, 0.9363], ["O", 0.6664, 0.326, 0.96], ["Al", 0.3406, 0.5593, 0.8786], ["O", 0.6714, 0.1807, 0.9096], ["O", 0.1536, 0.9438, 0.8521], ["Ho", 0.207, 0.1718, 0.6656], ["Ho", 0.1524, 0.5897, 0.8141], ["O", 0.6699, 0.8341, 0.9627], ["O", 0.1999, 0.2417, 0.7442], ["O", 0.3763, 0.1239, 0.8114], ["O", 0.1926, 0.0316, 0.7018], ["Al", 0.8575, 0.9935, 0.6542], ["Al", 0.3244, 0.003, 0.9486], ["O", 0.4042, 0.9369, 0.8558], ["Ho", 0.8371, 0.9835, 0.779], ["O", 0.5043, 0.0084, 0.6336], ["Al", 0.1698, 0.6744, 0.6484], ["O", 0.3533, 0.3485, 0.6869], ["O", 0.6334, 0.3157, 0.6357], ["O", 0.7955, 0.7823, 0.9136], ["O", 0.2637, 0.6057, 0.7741], ["O", 0.7782, 0.4634, 0.8919], ["O", 0.4441, 0.8167, 0.7008], ["O", 0.9945, 0.5092, 0.9611], ["O", 0.5166, 0.5209, 0.6382], ["O", 0.492, 0.1104, 0.6817], ["Al", 0.3037, 0.9738, 0.8317], ["O", 0.4401, 0.3314, 0.7741], ["Ho", 0.408, 0.557, 0.6742], ["Ho", 0.1933, 0.2032, 0.9342], ["Ho", 0.6905, 0.5167, 0.6626], ["O", 0.6097, 0.9075, 0.9122], ["O", 0.8156, 0.5998, 0.7415]]}, "definitions": "The barrier for holes is the channel's valence edge less the insulator's, and that for electrons is the insulator's conduction edge less the channel's. By our own rule, the glass's valence edge passes over one filled level for every 20 anions, which in oxides usually puts it 0.2 to 0.7 eV under the highest, and with nitrogen can put it further. Its conduction edge passes over up to as many empty levels that are spread over fewer than ten atoms.", "run_times": ["r²SCAN and HSE06 on the channel's crystal in our DFT code (4 atoms): 11 s on 16 vCPUs (Intel Xeon).", "melt, quench and vibrations of the glass with PET-MAD, 6 runs (105 atoms): 2,509 to 5,559 s each on 4 vCPUs (AMD EPYC).", "r²SCAN relaxation of the glass in our DFT code, 6 runs (105 atoms): 148 to 268 s each on 16 vCPUs (AMD EPYC, Intel Xeon).", "levels of the glass in our DFT code, once with HSE06 and twice with dielectric-dependent PBE0, 6 runs (105 atoms): 164 to 646 s each on 16 vCPUs (AMD EPYC, Intel Xeon).", "melt and quench of the insulator on the channel with PET-MAD, 10 runs (287 atoms): 1,121 to 1,244 s each on 16 vCPUs (AMD EPYC).", "r²SCAN relaxation of the stack in our DFT code, 10 runs (377 atoms): 334 to 867 s each on 16 vCPUs (AMD EPYC, Intel Xeon)."]}